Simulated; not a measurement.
{"formula": "CsK3ZnSb2", "space_group": "P6_3/mmc", "property": "band gap", "method": {"name": "HSE06, without phonons or spin–orbit coupling, but for the values that name the coupling", "program": "dft", "known_error": "In our tests on 150 semiconductors to which it gave 1 to 4 eV, HSE06 missed the measured gap by 0.3 eV on average, and was up to about 1 eV too narrow in ionic ones."}, "notes": ["The change that spin–orbit coupling makes to the gap is from HSE06 made self-consistent with it.", "In our tests on 16 gaps under 4 eV, HSE06 with the coupling was 0.2 eV narrower than measured on average, and it can be 1 eV narrower in an ionic crystal."], "structure": {"cell": {"a": 6.124, "c": 17.377}, "sites": [["Cs", "2b", 0, 0, 0.25], ["K", "2a", 0, 0, 0], ["K", "4f", "1/3", "2/3", 0.5953], ["Zn", "2c", "1/3", "2/3", 0.25], ["Sb", "4f", "1/3", "2/3", 0.1076]], "relaxed_in": "r²SCAN+rVV10", "starting_structure": "a calculated one, made by putting other elements into a structure from the Materials Project or the Crystallography Open Database and relaxing it with the learned potential PET-OMat"}, "values": {"band_gap_eV": 1.68, "gap_type": "indirect", "valence_top_at": "K", "conduction_bottom_at": "Γ", "least_direct_gap_eV": 1.72, "least_direct_gap_at": "Γ", "band_gap_with_spin_orbit_eV": 1.56, "gap_type_with_spin_orbit": "direct, or nearly so", "least_direct_gap_with_spin_orbit_eV": 1.56}, "ground_state": {"method": "r²SCAN+rVV10", "program": "dft", "energy_above_hull_meV_per_atom": 3, "band_gap_eV": 1.47, "band_gap_with_spin_orbit_eV": 1.38, "magnetic_order": "none"}, "run_times": {"this_property": ["HSE06 single point with band energies (14 atoms, 50 k-points, bands at 5 k-points): 37 s on 32 vCPUs (AMD EPYC).", "HSE06 single point (14 atoms, 9 k-points): 10 s on 16 vCPUs (Intel Xeon).", "HSE06+SOC single point (14 atoms, 9 k-points): 38 s on 16 vCPUs (AMD EPYC).", "Together these used 33 vCPU-minutes."]}}